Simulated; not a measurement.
{"formula": "HgAsP", "space_group": "P3m1", "property": "relaxed structure and formation energy", "method": {"name": "r²SCAN+rVV10", "program": "our DFT code", "known_error": "On layered crystals in our tests, it missed measured formation enthalpies by 0.08 eV per atom and volumes by 1.9% on average. Its competing phases and elements may have used one too. Put on one zero, their energies agreed within 0.13 meV per atom in nine of ten, but about one magnetic run in fifty ended in another state."}, "notes": ["A learned potential took the relaxation's first steps, and DFT finished it. No distortion of lower symmetry was looked for, except any that an order of spins or orbitals brings, so the crystal may be unstable against one.", "The values with spin–orbit coupling rest on a further run, with no atom moved. All the others leave it out. In our tests on six compounds, our DFT code and VASP differed by 0.01 eV per atom on average in the coupling's effect on the formation energy.", "The hull is built from a list of measured and predicted phases of these elements, in the same method. Most of those were relaxed by a learned potential and then loosely by DFT, which in a few left the potential's cell as it was.", "Our list of phases has no other structure of this formula, so none was compared.", "Without spin–orbit coupling, a narrow gap in r²SCAN+rVV10 of a compound of Sb, Te, Hg or Tl can be too wide as well as too narrow."], "caution": "Some of these results are doubtful; see the notes after them.", "structure": {"cell": {"a": 3.414, "c": 7.417}, "sites": [["Hg", "1a", 0, 0, 0], ["As", "1b", "1/3", "2/3", 0.4239], ["P", "1c", "2/3", "1/3", 0.6001]], "relaxed_in": "r²SCAN+rVV10", "before_relaxation": {"source": "a calculated one from the Alexandria database", "space_group": "P3m1", "cell": {"a": 3.459, "c": 7.827}, "sites": [["Hg", "1a", 0, 0, 0], ["As", "1b", "1/3", "2/3", 0.4268], ["P", "1c", "2/3", "1/3", 0.5954]]}}, "values": {"formation_energy_eV_per_atom": 0.066, "energy_above_hull_meV_per_atom": 66, "cohesive_energy_eV_per_atom": 2.38, "band_gap_eV": 0.51, "gap_is_direct": false, "least_direct_gap_eV": 1.11, "density_g_per_cm3": 6.8, "volume_Å3_per_atom": 24.95, "magnetic_order": "none", "formation_energy_with_spin_orbit_eV_per_atom": 0.087, "band_gap_with_spin_orbit_eV": 0.41, "least_direct_gap_with_spin_orbit_eV": 1.06, "dimensions_of_bonding": 2, "is_polar": true, "nearest_neighbours_Å": {"As–P": 2.36, "Hg–Hg": 3.41}, "neighbours": {"Hg": "6 Hg at 3.41 Å", "As": "3 P at 2.36 Å", "P": "3 As at 2.36 Å"}, "lowest_mixture_of_other_formulas": [{"formula": "As", "share_of_atoms": 0.333}, {"formula": "Hg", "share_of_atoms": 0.333}, {"formula": "P", "share_of_atoms": 0.333}], "energy_above_that_mixture_meV_per_atom": 66}, "notes_on_the_results": {"notes": ["With a gap as narrow as this crystal's, r²SCAN+rVV10 can put the wrong valley lowest, as it does in Ge.", "Through its 3 P, As shares corners with 6 As (As–P–As 92°). That count leaves out Hg.", "The strongest bonds, judged by their lengths, form layers, and the shortest contact between those is Hg–P at 3.56 Å.", "The formation energy is relative to solid Hg, grey As and black P (measured enthalpies usually start from red P or else from white P, which lies higher).", "No moments survive from a start with parallel spins.", "The band gap is indirect, from Γ to M. The least direct gap lies at K."]}, "run_times": {"relaxation_and_ground_state": ["The learned potential PET-MAD, first guess at the structure, which DFT may not use (3 atoms): 20 s on 4 vCPUs (AMD EPYC).", "Our DFT code, r²SCAN+rVV10 single point, 3 runs (3 atoms): from 5 s (243 k-points) to 11 s (196 k-points, spin-polarised) on 4 vCPUs (AMD EPYC), summing to 24 s.", "Our DFT code, r²SCAN+rVV10 relaxation, 2 runs (3 atoms): 15 s (605 k-points, 5 steps) and 16 s (243 k-points, 7 steps) on 4 vCPUs (AMD EPYC).", "Our DFT code, r²SCAN+rVV10 single point with band energies, 2 runs (3 atoms, 405 k-points): 9 s (bands at 53 k-points) and 15 s (bands at 213 k-points) on 4 vCPUs (AMD EPYC).", "Our DFT code, r²SCAN+rVV10+SOC single point with band energies (3 atoms, 243 k-points, bands at 10 k-points): 10 s on 4 vCPUs (AMD EPYC).", "Together these used 7.3 vCPU-minutes."]}}